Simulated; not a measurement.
{"material": "P6₃/mmc Co(0001) on Fm-3m NbN(100)", "family": "joints between two conductors", "design": {"substrate": "NbN", "film": "Co", "fit": 1}, "method": "One abrupt interface between two stoichiometric slabs in vacuum, at 0 K, with the film strained to the substrate. Indices are on the axes of each space group's standard setting. Each crystal was relaxed beforehand in r²SCAN+rVV10 in VASP. The learned potential PET-MAD ranked its faces and endings, and with D3 chose the arrangement, and but for magnetic metals and some other magnets set the film's thinning and inner displacements and each slab's far face, which DFT holds as they are. r²SCAN+rVV10 in our DFT code (PAW, 480 eV, dipole correction) relaxed up to 6 Å on each side of the interface, and the same atoms of each slab alone, for up to three pairs of endings. The values are those of the pair with the highest work of separation less the cost of its two cuts, which is the potential's less what the bare slabs gain in DFT.", "check_against_measurements": {"summary": "The works were compared with published values for 30 pairs. The 6 pairs of solid elements, whose values rest on estimated surface energies, were 0.27 J/m² off (root mean square), but the 24 of a metal on a carbide, nitride or boride, mostly measured as liquid drops and then raised by 28% (the median by which the solid metals' calculated surface energies exceed their liquids' measured surface tensions), were 1.3 J/m² too high on average, and their differences hardly beat predicting none (1.15 against 1.26 J/m²). The work functions of 41 faces, nearly all of elements, were 0.31 eV off, and 0.11 eV too low on average. Works between other compounds, and the distance, are unchecked. About a fifth of the library was added after this comparison: most of its magnets, ordered alloys and semimetals, every crystal of over 24 atoms, and those with Pr, Nd or a noble gas.", "properties": {"work of separation": {"bar": "missed, with an error in a change of 1.18 J/m², against a bar of 0.45 and 1.44 for predicting no change", "least_change_taken_as_resolved": "1.45 J/m²"}, "contact potential": {"bar": "missed, with an error in a change of 0.41 eV, against a bar of 0.30 and 0.82 for predicting no change", "least_change_taken_as_resolved": "0.45 eV"}}}, "warnings": ["Nothing tests how far the two crystals would react in time, or whether this interface could be grown. Other faces, endings or oxygen contents can give very different values."], "substrate": {"formula": "NbN", "space_group": "Fm-3m", "lattice_lengths_A": [4.404, 4.404, 4.404], "face": "(100)", "cells_in_the_ending": 1, "outer_planes_before_relaxing": "NbN, NbN at 2.2 Å", "on_the_relaxed_bare_face": "each element's outermost atom lies at a depth of 0.0 Å for N and 0.4 Å for Nb", "bare_work_function_eV": 3.18}, "film": {"formula": "Co", "space_group": "P6_3/mmc", "lattice_lengths_A": [2.466, 2.466, 4.003], "face": "(0001)", "cells_in_the_ending": 1, "outer_planes_before_relaxing": "Co, Co at 2.0 Å", "note": "The lattice lengths are the unstrained crystal's, and the bare levels the strained film's.", "bare_work_function_eV": 5.01}, "fit": "9 cells of Co(0001) on 5 of NbN(100), with [1-100] along [001], in 48.5 Å² and 114 atoms; the film is strained by +3.1% and −0.8% in the plane and −1.3% along its normal", "values": {"work_of_separation_J_per_m2": 2.69, "shortest_distance_across_A": 2.51, "contact_potential_eV": 1.83}, "standard_errors": {}, "definitions": {"work_of_separation_J_per_m2": "The energy to part the interface into two relaxed slabs, with the film still strained.", "shortest_distance_across_A": "The shortest distance between an atom of the substrate and one of the film.", "contact_potential_eV": "The film's work function less the substrate's, on the bare faces that join."}, "search": ["the learned potential PET-MAD, with D3's dispersion, relaxed 32 placings, and has a work of separation of 3.48 J/m² for this one", "NbN ends, before relaxing and in one cell of its face, in NbN, NbN at 2.2 Å", "Co ends, before relaxing and in one cell of its face, in Co, Co at 2.0 Å", "the potential has no spin, and was given Ni in place of Co", "in the search, ferromagnetic Co kept its bulk's structure throughout"], "other_endings": [], "bonding": "shortest distance across 2.51 Å (Co–Nb, the film's atom first); contacts within 1.17 times their covalent radii and 0.7 Å of both atoms' shortest: Co–Nb 35.1 per nm² at 2.51–3.19 Å", "structure": {"cell_A": [[3.114, 3.114, 0.0], [-9.343, 6.229, 0.0], [0.0, 0.0, 38.4]], "symbols": "Nb N Nb N Nb N Nb N Nb N Nb N Nb N Nb N Nb N Nb N Nb N Nb N Nb N Nb N Nb N Nb N Nb N Nb N Nb N Nb N Nb N Nb N Nb N Nb N Nb N Nb N Nb N Nb N Nb N Nb N Co Co Co Co Co Co Co Co Co Co Co Co Co Co Co Co Co Co Co Co Co Co Co Co Co Co Co Co Co Co Co Co Co Co Co Co Co Co Co Co Co Co Co Co Co Co Co Co Co Co Co Co Co Co", "substrate_atoms": 60, "positions_from_the_learned_potential_A": [[-4.67, 7.79, 7.74], [-6.22, 6.23, 7.47], [-6.23, 6.23, 9.67], [-4.67, 7.79, 9.85], [-4.67, 7.79, 12.02], [-6.23, 6.23, 12.02], [-6.13, 6.39, 14.27], [-4.52, 7.91, 14.13], [-4.73, 7.75, 16.34], [-6.26, 6.18, 16.53], [-6.26, 6.22, 18.91], [-4.7, 7.78, 18.46], [-1.55, 4.67, 7.74], [-3.11, 3.12, 7.47], [-3.11, 3.12, 9.67], [-1.56, 4.67, 9.85], [-1.56, 4.67, 12.02], [-3.11, 3.11, 12.02], [-2.99, 3.24, 14.28], [-1.46, 4.86, 14.14], [-1.6, 4.62, 16.35], [-3.17, 3.08, 16.53], [-3.14, 3.09, 18.91], [-1.58, 4.65, 18.47], [-4.67, 4.67, 7.74], [-3.11, 6.23, 7.47], [-3.11, 6.23, 9.67], [-4.67, 4.67, 9.85], [-4.67, 4.67, 12.02], [-3.11, 6.23, 12.02], [-3.2, 6.17, 14.3], [-4.76, 4.62, 14.13], [-4.6, 4.74, 16.35], [-3.06, 6.3, 16.54], [-3.07, 6.3, 18.9], [-4.63, 4.72, 18.47], [-7.78, 7.79, 7.74], [-9.34, 6.23, 7.47], [0.0, 0.0, 9.67], [1.56, 1.56, 9.85], [1.56, 1.56, 12.02], [-9.34, 6.23, 12.02], [-6.25, 9.23, 14.3], [1.44, 1.54, 14.12], [-7.72, 7.81, 16.33], [0.02, 0.06, 16.54], [0.01, 0.03, 18.9], [1.58, 1.59, 18.45], [-1.55, 1.56, 7.74], [0.01, 3.12, 7.47], [0.0, 3.12, 9.67], [-1.56, 1.56, 9.85], [-1.56, 1.56, 12.02], [0.0, 3.11, 12.02], [-0.15, 3.12, 14.29], [-1.61, 1.46, 14.12], [-1.53, 1.63, 16.33], [0.06, 3.15, 16.53], [0.04, 3.15, 18.9], [-1.53, 1.59, 18.45], [-6.0, 8.64, 30.93], [1.96, 2.76, 28.96], [-6.0, 8.64, 26.98], [1.96, 2.76, 25.0], [-6.0, 8.64, 23.03], [1.96, 2.76, 21.05], [-1.5, 1.03, 30.93], [0.23, 4.49, 28.96], [-1.5, 1.03, 26.98], [0.23, 4.49, 25.0], [-1.5, 1.03, 23.03], [0.23, 4.49, 21.05], [0.92, 1.72, 30.93], [-0.46, 2.06, 28.96], [0.92, 1.72, 26.98], [-0.46, 2.06, 25.0], [0.92, 1.72, 23.03], [-0.46, 2.06, 21.05], [-3.23, 2.76, 30.93], [-4.61, 3.1, 28.96], [-3.23, 2.76, 26.98], [-4.61, 3.1, 25.0], [-3.23, 2.76, 23.03], [-4.61, 3.1, 21.05], [-0.81, 3.45, 30.93], [-2.19, 3.79, 28.96], [-0.81, 3.45, 26.98], [-2.19, 3.79, 25.0], [-0.81, 3.45, 23.03], [-2.19, 3.79, 21.05], [-4.96, 4.49, 30.93], [-6.34, 4.83, 28.96], [-4.96, 4.49, 26.98], [-6.34, 4.83, 25.0], [-4.96, 4.49, 23.03], [-6.34, 4.83, 21.05], [-2.54, 5.18, 30.93], [-3.92, 5.52, 28.96], [-2.54, 5.18, 26.98], [-3.92, 5.52, 25.0], [-2.54, 5.18, 23.03], [-3.92, 5.52, 21.05], [-6.69, 6.22, 30.93], [-8.07, 6.56, 28.96], [-6.69, 6.22, 26.98], [-8.07, 6.56, 25.0], [-6.69, 6.22, 23.03], [-8.07, 6.56, 21.05], [-4.27, 6.91, 30.93], [-5.65, 7.25, 28.96], [-4.27, 6.91, 26.98], [-5.65, 7.25, 25.0], [-4.27, 6.91, 23.03], [-5.65, 7.25, 21.05]], "relaxed_positions_A": [[-4.67, 7.79, 7.74], [-6.22, 6.23, 7.47], [-6.23, 6.23, 9.67], [-4.67, 7.79, 9.85], [-4.67, 7.79, 12.02], [-6.23, 6.23, 12.02], [-6.14, 6.4, 14.21], [-4.46, 7.9, 14.14], [-4.72, 7.77, 16.32], [-6.24, 6.19, 16.48], [-6.24, 6.21, 18.88], [-4.69, 7.8, 18.42], [-1.55, 4.67, 7.74], [-3.11, 3.12, 7.47], [-3.11, 3.12, 9.67], [-1.56, 4.67, 9.85], [-1.56, 4.67, 12.02], [-3.11, 3.11, 12.02], [-2.94, 3.19, 14.21], [-1.47, 4.89, 14.14], [-1.59, 4.64, 16.32], [-3.16, 3.11, 16.48], [-3.15, 3.1, 18.87], [-1.56, 4.67, 18.42], [-4.67, 4.67, 7.74], [-3.11, 6.23, 7.47], [-3.11, 6.23, 9.67], [-4.67, 4.67, 9.85], [-4.67, 4.67, 12.02], [-3.11, 6.23, 12.02], [-3.18, 6.18, 14.25], [-4.72, 4.62, 14.13], [-4.6, 4.75, 16.32], [-3.06, 6.3, 16.49], [-3.06, 6.29, 18.88], [-4.63, 4.72, 18.42], [-7.78, 7.79, 7.74], [-9.34, 6.23, 7.47], [0.0, 0.0, 9.67], [1.56, 1.56, 9.85], [1.56, 1.56, 12.02], [-9.34, 6.23, 12.02], [-6.21, 9.15, 14.21], [1.4, 1.55, 14.14], [-7.7, 7.78, 16.31], [0.0, 0.05, 16.45], [0.0, 0.03, 18.88], [1.57, 1.58, 18.41], [-1.55, 1.56, 7.74], [0.01, 3.12, 7.47], [0.0, 3.12, 9.67], [-1.56, 1.56, 9.85], [-1.56, 1.56, 12.02], [0.0, 3.11, 12.02], [-0.2, 3.14, 14.21], [-1.57, 1.4, 14.14], [-1.57, 1.66, 16.31], [0.04, 3.13, 16.45], [0.03, 3.15, 18.89], [-1.54, 1.59, 18.41], [-5.98, 8.65, 31.01], [1.97, 2.76, 29.03], [-5.98, 8.65, 27.06], [1.94, 2.73, 25.11], [-5.98, 8.66, 23.06], [1.92, 2.76, 21.12], [-1.49, 1.03, 31.01], [0.24, 4.49, 29.03], [-1.49, 1.03, 27.06], [0.22, 4.47, 25.1], [-1.48, 1.04, 23.07], [0.21, 4.48, 21.13], [0.94, 1.73, 31.01], [-0.45, 2.07, 29.03], [0.94, 1.73, 27.06], [-0.48, 2.04, 25.11], [0.94, 1.74, 23.07], [-0.47, 2.03, 21.12], [-3.22, 2.76, 31.01], [-4.6, 3.11, 29.03], [-3.22, 2.76, 27.06], [-4.63, 3.08, 25.1], [-3.21, 2.78, 23.06], [-4.64, 3.09, 21.14], [-0.79, 3.46, 31.01], [-2.18, 3.8, 29.03], [-0.79, 3.46, 27.06], [-2.2, 3.77, 25.1], [-0.78, 3.46, 23.06], [-2.19, 3.77, 21.1], [-4.95, 4.49, 31.01], [-6.33, 4.84, 29.03], [-4.95, 4.49, 27.06], [-6.36, 4.81, 25.1], [-4.94, 4.5, 23.08], [-6.36, 4.8, 21.14], [-2.52, 5.19, 31.01], [-3.91, 5.53, 29.03], [-2.52, 5.19, 27.06], [-3.94, 5.5, 25.11], [-2.53, 5.2, 23.06], [-3.96, 5.5, 21.09], [-6.68, 6.22, 31.01], [-8.06, 6.57, 29.03], [-6.68, 6.22, 27.06], [-8.08, 6.54, 25.1], [-6.66, 6.24, 23.06], [-8.08, 6.54, 21.13], [-4.25, 6.92, 31.01], [-5.64, 7.26, 29.03], [-4.25, 6.92, 27.06], [-5.66, 7.24, 25.1], [-4.25, 6.92, 23.07], [-5.68, 7.27, 21.11]], "largest_force_eV_per_A": 0.051}, "run_times": ["structure search with the learned potential PET-MAD and D3 (114 atoms): 164 s on 16 vCPUs (AMD EPYC).", "r²SCAN+rVV10 relaxation of a slab in our DFT code, 4 runs (54 to 114 atoms): 96 to 623 s each on 16 vCPUs (AMD EPYC, Intel Xeon).", "r²SCAN+rVV10 single point of a slab in our DFT code (114 atoms): 440 s on 60 vCPUs (Intel Xeon).", "r²SCAN+rVV10 single point of a slab in our DFT code, 2 runs (54 to 60 atoms): 64 to 175 s each on 16 vCPUs (AMD EPYC)."]}